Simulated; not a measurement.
{"formula": "Zr3Cu3Al2", "space_group": "P-62m", "property": "electric field gradients and quadrupole couplings", "method": {"name": "r²SCAN", "program": "dft", "known_error": "In our tests on 74 crystals, 83 quadrupole couplings of various elements lay typically 10% from the measured ones, and within 25% four times in five, though small ones can be far off."}, "notes": ["The gradients are for atoms at rest. Vzz is the tensor's principal value of largest size. A coupling is the size of eQVzz/h, for the isotope's tabulated quadrupole moment Q (Stone, IAEA, INDC(NDS)-0833, 2021)."], "caution": "Some of these results are doubtful; see the notes after them.", "structure": {"cell": {"a": 6.091, "c": 4.258}, "sites": [["Zr", "3f", 0.3584, 0, 0], ["Cu", "3g", 0.7694, 0, 0.5], ["Al", "2d", "1/3", "2/3", 0.5]], "relaxed_in": "r²SCAN", "starting_structure": "a calculated one from the Alexandria database"}, "values": {"sites": {"Zr": {"Vzz_1e21_V_per_m2": -5.36, "asymmetry": 0.78, "isotope": "91Zr", "quadrupole_coupling_size_MHz": 22.8, "highest_NQR_line_MHz": 6.26}, "Cu": {"Vzz_1e21_V_per_m2": 0.95, "asymmetry": 0.96, "Vzz_axis": "along c", "isotope": "63Cu", "quadrupole_coupling_size_MHz": 5.06, "highest_NQR_line_MHz": 2.89}, "Al": {"Vzz_1e21_V_per_m2": -1.23, "asymmetry": 0.0, "isotope": "27Al", "quadrupole_coupling_size_MHz": 4.35, "highest_NQR_line_MHz": 1.3}}}, "ground_state": {"method": "r²SCAN", "program": "dft", "energy_above_hull_meV_per_atom": 107, "magnetic_order": "none"}, "notes_on_the_results": {"notes": ["By Löwdin's projections, Cu's d orbitals hold 9.65 electrons, and dxy + dx²−y² − (dxz + dyz)/2 − dz² is −0.03, with z along the axis of Vzz. These counts move charge from anions to cations, so they compare only between sites with like neighbours, and to about 0.03 electron. A positive imbalance makes Vzz more positive, but uneven p orbitals, which aren't counted, often outweigh it.", "At Zr and Al, a coarser mesh of k-points may change the gradient by up to a quarter, or by 0.04 × 10²¹ V/m² where it is small.", "Where the asymmetry is near 1, Vzz's sign and axis say little."]}, "run_times": {"this_property": ["r²SCAN single point with electric field gradients (8 atoms, 3,724 k-points): 36 s on 16 vCPUs (Intel Xeon).", "r²SCAN single point with electric field gradients (8 atoms, 1,815 k-points): 45 s on 4 vCPUs (Intel Xeon).", "r²SCAN single point (8 atoms, 768 k-points): 67 s on 4 vCPUs (Intel Xeon).", "Together these used 17 vCPU-minutes."]}}